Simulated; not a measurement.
{"formula": "SrYMg2", "space_group": "P4/mmm", "property": "plasma frequency and Fermi velocity", "method": {"name": "r²SCAN", "program": "The DFT code and BoltzTraP2 26.3.1", "known_error": "In our tests on 28 metals, its plasma frequencies missed the measured ones by 13% in the median and were mostly too high, most of all in the magnets Fe and FeSn, at 1.7 and 2.6 times the measured."}, "notes": ["BoltzTraP2 interpolated the bands from 164 irreducible k-points. The sums over the Fermi surface are at 300 K, without spin–orbit coupling. The plasma frequency is Drude's, unscreened. All electrons are taken to have one mean free path λ, which isn't calculated. Correlations that make electrons heavier are left out.", "These are the figures of the magnetic order that is given, and can change much with that order."], "caution": "The crystal's structure or ground state is in some doubt; see the notes after the results.", "values": {"plasma_frequency_eV": 3.62, "rms_fermi_velocity_1e5_m_per_s": 4.25, "resistivity_times_mean_free_path_1e-16_ohm_m2": 17.1, "lowest_plasma_frequency_eV": 2.77, "highest_plasma_frequency_eV": 3.97, "resistivity_times_mean_free_path_along_best_axis_1e-16_ohm_m2": 14.7, "resistivity_times_mean_free_path_along_worst_axis_1e-16_ohm_m2": 24.9, "spin_polarisation_of_current_percent": -12}, "structure": {"cell": {"a": 3.982, "c": 8.055}, "sites": [["Sr", "1a", 0, 0, 0], ["Y", "1b", 0, 0, 0.5], ["Mg", "2h", 0.5, 0.5, 0.2844]], "relaxed_in": "r²SCAN", "starting_structure": "a calculated one from the Alexandria database"}, "ground_state": {"method": "r²SCAN", "program": "dft", "energy_above_hull_meV_per_atom": 35, "magnetic_order": "ferromagnetic", "kind_of_order_is_decided_in_this_method": false}, "notes_on_the_results": {"notes": ["The plasma frequency is 3.97 eV in the ab plane and 2.77 along c, with a root mean square of 3.62.", "The resistivity times λ is 14.7 × 10⁻¹⁶ Ω m² in the ab plane and 24.9 along c, with a harmonic mean of 17.1.", "The mean plasma frequency is 2.40 eV for the majority spin and 2.71 eV for the minority spin, which add in squares. In these sums the two spins have 0.39 and 0.50 states per eV and atom, with root-mean-square velocities of 4.25 and 4.25 × 10⁵ m/s. With one relaxation time, the current's spin polarisation is 12%, in favour of the minority spin.", "The remaining notes are on the crystal's structure and ground state.", "The magnetic order is undecided, since a rougher run with opposed spins, which are slight within the atomic spheres, ended near or below parallel spins and wasn't followed up. DFT often gives a metal weak moments that the real one lacks, so this one's may not be real."]}, "run_times": {"this_property": ["r²SCAN single point with band energies, 3 runs (4 atoms, 1,690 k-points, spin-polarised): from 16 s (bands at 65 k-points) to 22 s (bands at 320 k-points) on 16 vCPUs (AMD EPYC), summing to 55 s.", "BoltzTraP2, band interpolation and Boltzmann transport, 2 runs (4 atoms, 10 bands): 7 s (65 irreducible k-points) and 8 s (164 irreducible k-points) on 4 vCPUs (Intel Xeon).", "Together these used 16 vCPU-minutes."]}}